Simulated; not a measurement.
{"formula": "CrRh4", "space_group": "I4/mmm", "property": "magnetic ground state among collinear orders", "method": {"name": "r²SCAN", "program": "dft", "known_error": "On metals of V to Ni other than oxides and halides in our tests, it told rightly whether a magnet has a net moment or is an antiferromagnet in 82 of 96, made strong magnets' net moments 14% too large on average, and gave moments to 13 of 22 that have no magnetic order. Its competing phases and elements may have used any of our builds. Put on one zero, their energies agreed within 0.13 meV per atom in nine of ten, but about one magnetic run in fifty ended in another state."}, "notes": ["The moments are spins alone, and a site's is that within a sphere whose radius is about 0.4 of its atom's shortest bond.", "A label such as Rh1 counts that element's sites, in the structure's order.", "Another structure of this formula, one from Alexandria in space group I4/m, lies 9 meV per atom below the crystal.", "r²SCAN puts the magnetic metals Cr, Fe and Co too low in energy beside many of their compounds, so one that has been made can seem unstable, most of all where that element is among its competing phases.", "Plain r²SCAN's moments in the antiferromagnetic metals that we tested were about right where the measured ones are large, but 1 to 2 μB too high where those are about 2 μB or less. Plain r²SCAN also gives moments, small or large, to many metals that have no magnetic order."], "caution": "Some of these results are doubtful; see the notes after them.", "values": {"magnetic_order": "antiferromagnetic", "kind_of_order_is_decided_in_this_method": true, "net_moment_μB_per_formula_unit": 0.0, "site_moments_μB": {"Cr": [2.63, -2.63], "Rh1": [0.13, -0.13]}, "list_of_orders": [{"order": "the ground state's order (spins opposed in all of the Cr–Cr pairs at 2.70 Å and half at 9.54 Å)", "energy_meV_per_magnetic_atom": -285}, {"order": "spins opposed in half of the Cr–Cr pairs at 2.70 Å and half at 9.54 Å", "energy_meV_per_magnetic_atom": -150}, {"order": "spins opposed in half of the Cr–Cr pairs at 2.70 Å and 3/4 at 9.54 Å", "energy_meV_per_magnetic_atom": -107}, {"order": "spins opposed in 1/4 of the Cr–Cr pairs at 2.70 Å and 3/4 at 9.54 Å", "energy_meV_per_magnetic_atom": -67}, {"order": "parallel spins", "energy_meV_per_magnetic_atom": 0}]}, "structure": {"cell": {"a": 2.682, "c": 18.898}, "sites": [["Cr", "2a", 0, 0, 0], ["Rh", "4e", 0, 0, 0.2005], ["Rh", "4e", 0, 0, 0.4023]], "relaxed_in": "r²SCAN", "starting_structure": "a calculated one from the Alexandria database"}, "ground_state": {"method": "r²SCAN", "program": "dft", "energy_above_hull_meV_per_atom": 45}, "notes_on_the_results": {"notes": ["By their coarse meshes of k-points, the list's energies can be several meV off.", "Spins are opposed in all of the Cr–Cr pairs at 2.68 Å and in none at 3.79 Å. The spins form alternating (110) layers, 1.9 Å apart.", "This is the lowest state found from seven collinear starts. The list's distances and energies, per Cr, are from rougher runs with fewer k-points, on the structure relaxed from parallel spins. With the two compared states relaxed and with the full k-points, this state lies 301 meV per Cr below parallel spins. The list leaves out further states, from +0.3 up."]}}